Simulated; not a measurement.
{"formula": "MgTi3O6", "space_group": "R-3", "property": "surface energy and band edges", "of": {"face": "(1 0 -1 1)", "terminations": ["O, with half a plane of Mg at 0.46 Å and O at 1.68 Å beneath it as cut", "O, with half a plane of Mg at 0.46 Å and O at 1.68 Å beneath it as cut"]}, "method": {"name": "r²SCAN+U (U = 1.4 eV on Ti) on a slab", "program": "dft"}, "notes": ["The cut isn't flat, but goes round some atoms.", "The cut breaks 15.8 Ti–O (2.02 to 2.09 Å) and 11.9 Mg–O (2.09 Å) bonds per nm², for the two new faces together.", "The slab's two sides end in the same planes, but their atoms may lie differently, so its energy and stress are their means, and any pair of numbers has one for each.", "With a U, the d or f electrons at a face may have several states, and no other was sought.", "The slab is bare and stoichiometric. A learned potential (PET-OMat) chose its cut and starting positions, from which r²SCAN+U relaxed it.", "The remaining notes are on the crystal's structure and ground state.", "r²SCAN+U can choose the wrong magnetic order, or give one to a crystal that really has none.", "A U can give moments to a compound with one d electron that really has none, as it does the metal SrVO₃, and VO₂, whose ions really pair."], "caution": "Some of these results are doubtful; see the notes after them.", "structure": {"cell": {"a": 5.225, "c": 13.781}, "sites": [["Mg", "3a", 0, 0, 0], ["Ti", "3b", 0, 0, 0.5], ["Ti", "6c", 0, 0, 0.3106], ["O", "18f", -0.003, 0.303, 0.4094]], "relaxed_in": "r²SCAN+U (U = 1.4 eV on Ti)", "starting_structure": "a calculated one from the Alexandria database", "slab": {"atoms": 60, "thickness_A": 12.9, "surface_cell": {"a": 5.22, "b": 9.67, "gamma": 90.0}}}, "values": {"mean_surface_energy_J_per_m2": null, "ionisation_energy_eV": null, "electron_affinity_eV": null}, "ground_state": {"method": "r²SCAN+U", "program": "dft", "energy_above_hull_meV_per_atom": 79, "magnetic_order": "antiferromagnetic"}, "notes_on_the_results": {"notes": ["Those differ slightly, which adds to the error of any difference between the runs, and can by itself fail a check.", "The slab, or the cell that it's set against, may not have kept the crystal's state of spins and orbitals. More than 3.5 Å below the face, neighbouring atoms move 0.5 Å against each other as the slab relaxes, so it may no longer be a piece of this crystal. So its figures are unreliable, and none is given as a value.", "The remaining notes are on the crystal's structure and ground state.", "Another structure of this formula, one from the Materials Project in space group Cm, lies 30 meV per atom below the crystal."], "on_the_method": {"known_error": "None applies, since it gives no value."}}, "run_times": {"this_property": ["The learned potential PET-OMat, first guess at the structure, which DFT may not use (20 atoms): 9 s on 4 vCPUs (Intel Xeon).", "The learned potential PET-OMat, screening and relaxations of candidate slabs, 5 runs: from 75 s (at most 96 atoms, 1 face) to 7.4 min (at most 200 atoms, 8 faces) on 16 vCPUs, summing to 15 min.", "r²SCAN+U relaxation in a fixed cell, 8 runs (spin-polarised, cell with vacuum): from 2.9 min (40 atoms, 16 k-points, 13 steps) to 22 min (120 atoms, 15 k-points, 8 steps) on 16 vCPUs, summing to 69 min.", "r²SCAN+U single point, 15 runs (spin-polarised): from 12 s (40 atoms, 16 k-points, cell with vacuum) to 7.1 min (120 atoms, 24 k-points, cell with vacuum) on 16 vCPUs, summing to 38 min.", "r²SCAN+U single point (20 atoms, 48 k-points, spin-polarised): 39 s on 4 vCPUs (Intel Xeon).", "r²SCAN+U single point with band energies, 2 runs (120 atoms, bands at 22 k-points, spin-polarised, cell with vacuum): 6.6 min (12 k-points) and 14 min (24 k-points) on 16 vCPUs.", "r²SCAN+U single point with band energies (20 atoms, 32 k-points, bands at 1 k-point, spin-polarised): 13 s on 4 vCPUs (Intel Xeon).", "HSE06 single point with band energies (20 atoms, 32 k-points, bands at 1 k-point, spin-polarised): 2.0 min on 16 vCPUs (Intel Xeon).", "HSE06 single point (80 atoms, 8 k-points, spin-polarised, cell with vacuum): 12 min on 32 vCPUs (Intel Xeon).", "HSE06 single point (80 atoms, 8 k-points, spin-polarised, cell with vacuum): 8.2 min on 16 vCPUs (AMD EPYC).", "r²SCAN+U single point, 2 runs (60 atoms, spin-polarised, cell with vacuum): 4.7 min (16 k-points) and 62 min (121 k-points) on 16 vCPUs (Intel Xeon).", "r²SCAN+U relaxation in a fixed cell (60 atoms, 25 k-points, spin-polarised, cell with vacuum, 9 steps): 13 min on 16 vCPUs (AMD EPYC).", "HSE06 single point (40 atoms, 16 k-points, spin-polarised, cell with vacuum): 3.3 h on 16 vCPUs (Intel Xeon).", "Together these used 120 vCPU-hours.", "These runs were for 4 cuts of its faces together."]}}